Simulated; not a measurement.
{"formula": "Cu3Al", "space_group": "Pm-3m", "property": "electron–phonon coupling and superconductivity", "method": {"name": "Harmonic phonons and their coupling to the electrons by linear response in r²SCAN, without spin–orbit coupling, and then the isotropic Eliashberg equations, with an assumed μ* of 0.13, the conventional value (arXiv:cond-mat/9604124), which we take at the phonons' root mean square energy", "program": "dft", "known_error": "In our tests on 39 superconductors it gave 0.3 to 5.5 times the measured transition temperature, and typically 1.3 times, on 20 its λ was typically 1.5 times the value inferred from experiment, and a few metals that hardly superconduct, or don't, got transitions of up to 12 K."}, "notes": ["The mesh of phonons stands for a supercell 13 Å wide. The electrons' smearing of 0.4 eV, with which the phonons were calculated, can hide a weak charge-density wave.", "A transition temperature of zero means that none was found down to 0.1 K."], "structure": {"cell": {"a": 3.642}, "sites": [["Cu", "3c", 0, 0.5, 0.5], ["Al", "1a", 0, 0, 0]], "relaxed_in": "r²SCAN", "starting_structure": "an ordered model of a disordered alloy, made by putting other elements into a structure from the Materials Project or the Crystallography Open Database and relaxing it with the learned potential PET-OMat"}, "values": {"electron_phonon_coupling_lambda": 0.28, "lambda_by_the_element_that_moves": {"Cu": 0.22, "Al": 0.06}, "three_lowest_branches_share_of_lambda_percent": 47, "most_strongly_coupled_share_of_the_zone_that_gives_half_of_lambda_percent": 42, "superconducting_temperature_K": 0.0, "superconducting_temperature_at_other_mu_star_K": {"0.10": 0, "0.16": 0}, "superconducting_temperature_anisotropic_K": 0.0, "sommerfeld_coefficient_with_phonon_enhancement_mJ_per_K2_per_mol_of_formula_units": 3.4, "states_of_both_spins_at_fermi_level_per_eV_per_atom": 0.28, "plasma_energy_eV": 9.0, "root_mean_square_fermi_speed_1e6_m_per_s": 1.15, "coupling_weighted_logarithmic_mean_phonon_energy_meV": 17, "coupling_weighted_root_mean_square_phonon_energy_meV": 22, "lambda_times_mean_square_phonon_energy_meV2": 130, "phonon_energy_below_which_half_of_lambda_lies_meV": 17, "highest_phonon_energy_meV": 39}, "ground_state": {"method": "r²SCAN", "program": "dft", "energy_above_hull_meV_per_atom": 11, "magnetic_order": "none"}, "notes_on_the_results": {"notes": ["With an eighth of the points on the mesh for the Fermi surface, λ comes out 3% higher. The full mesh's density of states is within 3% of the converged one. The phonons' own mesh wasn't refined.", "The remaining notes are on the crystal's structure and ground state.", "The crystal lies 11 meV per atom above another structure of this formula, one from the Materials Project in space group Pmmn."]}, "run_times": {"this_property": ["r²SCAN single point (4 atoms, 256 k-points): 4 s on 4 vCPUs (AMD EPYC).", "r²SCAN relaxation, 2 runs (4 atoms): 4 s (686 k-points, 3 steps) and 10 s (4,394 k-points, 5 steps) on 4 vCPUs (AMD EPYC).", "r²SCAN DFPT electron–phonon coupling with its ground state, Boltzmann resistivity and Eliashberg equations (4 atoms, 864 k-points, 32-point q-mesh, 16,384-point fine k- and q-mesh): 17 min on 16 vCPUs (AMD EPYC).", "Together these used 4.6 vCPU-hours."]}}